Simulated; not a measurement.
{"series": "Mo in place of W at the grain boundaries of WSi2 (C11b)", "what_changes": "the boundary", "about": "These values are gathered from the members' own records, and the series may have further members that aren't given here. A pair of members is compared in the methods that have both. The methods disagree on it if two put it in opposite orders, each by more than any stated margin, and it's otherwise too close to tell if one is within that margin. Signs are counted likewise. A percentage is null where the mean size is within the margin. Agreement between methods doesn't show that they're right.", "quantities": [{"quantity": "segregation energy, in eV: the guest's lowest form at the boundary less its lowest in the bulk, so negative where it's bound", "methods_and_checks": ["r²SCAN relaxations, from a learned potential's search, with the other methods as single points on those structures, scaled to their own lattices. They're at 0 K, with one guest in a small periodic cell. A guest is kept to its named sort of site, in the bulk too, though it may prefer another. In our tests on 6 cases in conducting compounds, twice the area moved the lowest segregation energy by 0.03 eV on average (3% of the mean size, and at most 0.05 eV), and the change in the work of separation by 0.02 eV on average (2% of the mean size, and at most 0.03 eV). Harder searches on other potentials found a form over 0.05 eV lower, in the bulk or at the boundary, in 1 of 20 random cases, and on the faces in 1 of 20. The wider cells were of NiAl, RuAl and TiN, the searches were in those, ZrN and TaN, and neither had a silicide or an antisite. The perfect crystal's energy, from which a segregation energy counts, is corrected to a cell of 432 sites, by a method's own change there, or else by that of r²SCAN (or RPBE, for RPBE+D4). In MoSi2 and WSi2 a defect's energy can converge slowly with the cell's size. So a weak binding's sign may differ at a lower coverage. Too few measurements could be compared to pass or fail our segregation energies in conducting compounds. Against the only one, a loosely measured free energy in NiAl, r²SCAN bound the guest too strongly, by 438% of the measured size."], "members": [{"member": "(103)[010] symmetric tilt boundary", "r²SCAN": -0.03, "PBEsol": -0.03, "RPBE": -0.03}, {"member": "(211) twin boundary", "r²SCAN": -0.02, "PBEsol": -0.03, "RPBE": -0.03}, {"member": "(112)[1-10] symmetric tilt boundary", "r²SCAN": -0.01, "PBEsol": -0.02, "RPBE": -0.02}, {"member": "(114)[1-10] symmetric tilt boundary", "r²SCAN": -0.05, "PBEsol": -0.04, "RPBE": -0.04}], "agreement": {"margin": 0.05, "all methods": {"on_each_member's_sign": {"agree": 0, "disagree": 0, "too_close_to_tell": 4}, "on_each_pair's_order": {"agree": 0, "disagree": 0, "too_close_to_tell": 6}}, "PBEsol against r²SCAN": {"on_each_member's_sign": {"agree": 0, "disagree": 0, "too_close_to_tell": 4}, "on_each_pair's_order": {"agree": 0, "disagree": 0, "too_close_to_tell": 6}, "mean_difference": -0.0025, "mean_absolute_difference_as_percent_of_the_mean_size": null, "mean_absolute_difference_in_changes_between_members_as_percent_of_their_mean_size": null}, "RPBE against r²SCAN": {"on_each_member's_sign": {"agree": 0, "disagree": 0, "too_close_to_tell": 4}, "on_each_pair's_order": {"agree": 0, "disagree": 0, "too_close_to_tell": 6}, "mean_difference": -0.0025, "mean_absolute_difference_as_percent_of_the_mean_size": null, "mean_absolute_difference_in_changes_between_members_as_percent_of_their_mean_size": null}}}, {"quantity": "change in the ideal work of separation, in eV for each guest, when the boundary is parted into two free faces, with the guest in its lowest form on or just under either face", "methods_and_checks": ["r²SCAN relaxations, from a learned potential's search, with the other methods as single points on those structures, scaled to their own lattices. They're at 0 K, with one guest in a small periodic cell. A guest is kept to its named sort of site, in the bulk too, though it may prefer another. In our tests on 6 cases in conducting compounds, twice the area moved the lowest segregation energy by 0.03 eV on average (3% of the mean size, and at most 0.05 eV), and the change in the work of separation by 0.02 eV on average (2% of the mean size, and at most 0.03 eV). Harder searches on other potentials found a form over 0.05 eV lower, in the bulk or at the boundary, in 1 of 20 random cases, and on the faces in 1 of 20. The wider cells were of NiAl, RuAl and TiN, the searches were in those, ZrN and TaN, and neither had a silicide or an antisite. Too few measurements could be compared to pass or fail our changes to cohesion in conducting compounds. r²SCAN had the right sign for 0 of 2 guests that mechanical tests find to strengthen NiAl's boundaries, or for 2 of 2 with the guest left where the cut finds it. No other compound was checked."], "members": [{"member": "(103)[010] symmetric tilt boundary", "r²SCAN": -0.19, "PBEsol": -0.17, "RPBE": -0.18}, {"member": "(211) twin boundary", "r²SCAN": -0.13, "PBEsol": -0.12, "RPBE": -0.12}, {"member": "(112)[1-10] symmetric tilt boundary", "r²SCAN": -0.02, "PBEsol": -0.02, "RPBE": -0.01}, {"member": "(114)[1-10] symmetric tilt boundary", "r²SCAN": -0.01, "PBEsol": -0.01, "RPBE": 0.0}], "agreement": {"margin": 0.05, "all methods": {"on_each_member's_sign": {"agree": 2, "disagree": 0, "too_close_to_tell": 2}, "on_each_pair's_order": {"agree": 4, "disagree": 0, "too_close_to_tell": 2}}, "PBEsol against r²SCAN": {"on_each_member's_sign": {"agree": 2, "disagree": 0, "too_close_to_tell": 2}, "on_each_pair's_order": {"agree": 4, "disagree": 0, "too_close_to_tell": 2}, "mean_difference": 0.0075, "mean_absolute_difference_as_percent_of_the_mean_size": 8.6, "mean_absolute_difference_in_changes_between_members_as_percent_of_their_mean_size": 10.8}, "RPBE against r²SCAN": {"on_each_member's_sign": {"agree": 2, "disagree": 0, "too_close_to_tell": 2}, "on_each_pair's_order": {"agree": 5, "disagree": 0, "too_close_to_tell": 1}, "mean_difference": 0.01, "mean_absolute_difference_as_percent_of_the_mean_size": 11.4, "mean_absolute_difference_in_changes_between_members_as_percent_of_their_mean_size": 0.0}}}]}